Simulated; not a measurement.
{"formula": "CrN2", "space_group": "P-6m2", "property": "Pockels effect", "method": {"name": "r²SCAN perturbation theory for χ⁽²⁾, the Raman tensors, the Born charges and the vibrations at Γ, in a clamped cell at 0 K and at low optical frequency", "program": "The DFT code, with our own scripts for combining those by Veithen, Gonze and Ghosez's formula", "known_error": "In our tests on three crystals whose gaps in r²SCAN are under 1.5 eV, CdSe's r was 0.9 times the measured one, GaAs's 1.4 times, and CuCl's had the wrong sign."}, "notes": ["r is in Voigt's notation, with x along a and z along c. Symmetry gives the entries that aren't listed, and all change sign in the inverted crystal.", "Each largest value is over all polarisations of the light and directions of the field. The field's sense, which isn't given, is the one that makes r positive, and its parts' signs follow that.", "A field E changes the refractive index n by −n³rE/2."], "caution": "The crystal's structure or ground state is in some doubt; see the notes after the results.", "values": {"largest_r_pm_per_V": 0.57, "largest_n3r_pm_per_V": 54.3, "largest_n3r_over_the_permittivity_along_the_field_pm_per_V": 2.56, "of_the_largest_r": {"light_polarised": "along a", "field": "at θ = 90° from z and φ = 90° from x", "electrons_part_pm_per_V": 0.47, "ions_part_pm_per_V": 0.1, "clamped_permittivity_along_the_field": 21.2, "vibrations_that_give_most": [{"frequency_cm-1": 634, "part_pm_per_V": 0.1, "kinetic_energy": "65% on N and 35% on Cr"}]}, "r_pm_per_V": {"r22": 0.57}, "electrons_parts_pm_per_V": {"r22": 0.47}, "ions_parts_pm_per_V": {"r22": 0.1}, "refractive_indices_for_light_polarised": {"across c": 4.562, "along c": 4.52}}, "structure": {"cell": {"a": 2.707, "c": 3.678}, "sites": [["Cr", "1a", 0, 0, 0], ["N", "2h", "1/3", "2/3", 0.3169]], "relaxed_in": "r²SCAN", "starting_structure": "a calculated one from the Alexandria database"}, "ground_state": {"method": "r²SCAN", "program": "dft", "energy_above_hull_meV_per_atom": 254, "magnetic_order": "none"}, "notes_on_the_results": {"notes": ["The electrons' response keeps r²SCAN's own gap, which is about 0.6 eV on its k-mesh, though a mesh can miss the band edges. The cell is clamped, as above its acoustic resonances, so the part that a piezoelectric strain adds is left out.", "The product n³r is largest for about the same light and field as r.", "The ratio of n³r to the clamped permittivity along the field is largest for about the same light and field as r.", "The remaining notes are on the crystal's structure and ground state.", "Another structure of this formula, one built by analogy in space group P6_3/mmc, lies 18 meV per atom below the crystal.", "At its size, the gap in r²SCAN is typically 20 to 40% too narrow, by our tests, and can be under half the real one."]}, "run_times": {"this_property": ["r²SCAN DFPT Raman tensors and χ⁽²⁾ with their ground state (3 atoms, 486 k-points, 1,960-point k-mesh for the density and further k-points of its own for the field's response): 24 s on 16 vCPUs (Intel Xeon).", "r²SCAN DFPT Γ-point phonons, permittivity and Born charges with their ground state (3 atoms, 1,296 k-points, further k-points of its own for the field's response): 13 s on 4 vCPUs (AMD EPYC).", "Together these used 7.3 vCPU-minutes."]}}